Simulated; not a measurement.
{"formula": "Zn2CoCl6", "space_group": "C2/c", "property": "orbital make-up of the electronic states", "method": {"name": "r²SCAN+U+rVV10 (U = 2.3 eV on Co), with Löwdin's projections of the states", "program": "our DFT code", "known_error": "In our tests on eleven compounds of Cr to Ni, VASP's U, which acts on other orbitals than our DFT code's, gave the d states 1 to 9 points more of the valence edge, in one made the lowest empty state another band's, and moved the d states' centre up by up to 0.4 eV and the anion's p down by up to 0.6 in the five where those were compared, while another choice of orbitals often changes a share by 10 to 60% of itself."}, "notes": ["Our DFT code projects the states on free atoms' orbitals, made orthogonal by Löwdin's method, and our own script averages over energy, so counts and shares are approximate.", "A shell's centre is the mean energy of the middle 80% of its filled states, over all its element's atoms, and its marks are the means around their 10% and 90% points. Its count includes its share of the bonds, so a formally empty shell has one too.", "In our tests against measurement (in arXiv:1505.05245 and arXiv:2007.11150), r²SCAN put the d states of Zn and Cd 1.6 to 3.2 eV too high.", "Energies are from the valence-band top, and states are counted down to −12 eV, or −17 for Zn 3d and Cl 3p. A shell may have gaps between its marks, so its centre is a mean and needn't be a level. Weight in a distant band can pull a mark far out, and the centre too.", "The U lowers the filled states of the shell that it acts on and raises the empty ones, so these figures depend on its size.", "The shares of the highest filled and the lowest empty state are means over any states that are degenerate with them. Those within 0.3 eV can differ, since a flatter band nearby can outweigh that state.", "The rest of the states lies in shells that aren't named, such as most elements' outer s, or in no orbital, as between the atoms. Most metals' empty p shells aren't projected on, so their neighbours' counts and shares take in part of that weight.", "The remaining notes are on the crystal's structure and ground state.", "In our tests on five chlorides and bromides, the gap in r²SCAN with a U was up to 1.5 eV too narrow.", "r²SCAN+U+rVV10 can choose the wrong magnetic order, or give one to a crystal that really has none."], "caution": "The crystal's structure or ground state is in some doubt; see the notes after the results.", "structure": {"cell": {"a": 12.851, "b": 12.411, "c": 6.042, "beta": 113.61}, "sites": [["Zn", "8f", 0.1992, 0.0846, 0.335], ["Co", "4e", 0, 0.3208, 0.25], ["Cl", "8f", 0.1134, 0.4125, 0.5907], ["Cl", "8f", 0.1195, 0.233, 0.1143], ["Cl", "8f", 0.1397, 0.0764, 0.6393]], "relaxed_in": "r²SCAN+U+rVV10 (U = 2.3 eV on Co)", "starting_structure": "a calculated one from the Alexandria database"}, "values": {"filled_shells": {"Zn 3d": {"electrons_per_atom": 10.0, "centre_eV": -5.11, "lower_mark_eV": -5.5, "upper_mark_eV": -3.6}, "Co 3d": {"electrons_per_atom": 7.2, "centre_eV": -2.74, "lower_mark_eV": -4.6, "upper_mark_eV": -0.3}, "Cl 3p": {"electrons_per_atom": 5.6, "centre_eV": -1.77, "lower_mark_eV": -4.3, "upper_mark_eV": -0.4}}, "shares_within_0.3_eV_of_the_valence_band_top_percent": {"Cl 3p": 70, "Co 3d": 27, "Zn 3d": 3, "the rest": 1}, "shares_within_0.3_eV_of_the_conduction_band_bottom_percent": {"Co 3d": 85, "Cl 3p": 9, "the rest": 6}, "shares_of_the_highest_filled_state_percent": {"Cl 3p": 68, "Co 3d": 29, "Zn 3d": 2, "the rest": 1}, "shares_of_the_lowest_empty_state_percent": {"Co 3d": 85, "Cl 3p": 8, "the rest": 7}}, "ground_state": {"method": "r²SCAN+U+rVV10", "program": "our DFT code", "energy_above_hull_meV_per_atom": 39, "magnetic_order": "antiferromagnetic"}, "notes_on_the_results": {"notes": ["The remaining notes are on the crystal's structure and ground state.", "The crystal's relaxation moved far from the starting structure.", "The electrons with a U may settle in several states, and this is the lowest that a search found in this cell."]}, "run_times": {"this_property": ["Our DFT code, r²SCAN+U+rVV10 single point with density of states (18 atoms, 45 k-points, 490-point k-mesh for the density of states, spin-polarised): 6.4 min on 16 vCPUs (Intel Xeon)."]}}